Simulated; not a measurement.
{"formula": "In2SnTe4", "space_group": "I-4", "property": "band gap under pressure", "method": {"name": "r²SCAN+rVV10, from cells of slightly less and more volume with the shape and atoms relaxed, at 0 K", "program": "dft", "known_error": "In our tests of r²SCAN on nine mostly stiff crystals without moments, the gap's dE/d ln V was on average 1.0 eV from the measured one and its dE/dP 7 meV per GPa, though a soft crystal's error per GPa can be many times that."}, "notes": ["The slopes leave out spin–orbit coupling, which can change them."], "caution": "Some of these results are doubtful; see the notes after them.", "structure": {"cell": {"a": 7.308, "c": 9.256}, "sites": [["In", "2a", 0, 0, 0], ["In", "2c", 0, 0.5, 0.25], ["Sn", "2b", 0, 0, 0.5], ["Te", "8g", 0.2224, 0.2401, 0.8422]], "relaxed_in": "r²SCAN+rVV10", "starting_structure": "a calculated one from the Open Quantum Materials Database"}, "values": {"gap_slope_with_pressure_meV_per_GPa": -183, "gap_slope_with_log_volume_eV": 2.69, "least_direct_gap_slope_with_log_volume_eV": 5.87, "hydrostatic_bulk_modulus_GPa": 14.7}, "ground_state": {"method": "r²SCAN+rVV10", "program": "dft", "energy_above_hull_meV_per_atom": 94, "band_gap_eV": 0.45, "band_gap_with_spin_orbit_eV": 0.43, "magnetic_order": "none"}, "notes_on_the_results": {"notes": ["With 2% less and more volume (steps of 0.02 in ln V), and the shape and atoms relaxed, the pressure changes by +0.32 and −0.26 GPa, which is a bulk modulus of 14.7 GPa. Each 1% of volume changes a by −0.02% and c by 1.04%.", "The r²SCAN+rVV10 gap changes by −53 meV when squeezed and by +55 meV when stretched, so dE/d ln V is 2.69 eV and dE/dP is −183.0 meV per GPa.", "The least direct gap changes by −127 meV when squeezed and by +108 meV when stretched, so its dE/d ln V is 5.87 eV and its dE/dP is −399.6 meV per GPa.", "In this method a strain lowers the structure's energy, so it is mechanically unstable, and these results are for it with its symmetry kept.", "The remaining notes are on the crystal's structure and ground state.", "The crystal's relaxation moved far from the starting structure.", "In r²SCAN+rVV10, a gap as narrow as this crystal's is often half the real one, or less."]}, "run_times": {"this_property": ["r²SCAN+rVV10 relaxation in a fixed cell, 7 runs (7 atoms, 144 k-points): from 8 s (1 step) to 14 s (4 steps) on 16 vCPUs, summing to 73 s.", "r²SCAN+rVV10 single point with band energies, 3 runs (7 atoms, 108 k-points): from 13 s (bands at 15 k-points) to 16 s (bands at 30 k-points) on 4 vCPUs (AMD EPYC), summing to 45 s.", "Together these used 22 vCPU-minutes."]}}